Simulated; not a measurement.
{"formula": "Sb4(P2Se6)3", "space_group": "P2_1/c", "property": "effective masses", "method": {"name": "r²SCAN+rVV10 without spin–orbit coupling or phonons, as the bare bands' conductivity masses, averaged over each edge's carriers at 300 K", "program": "The DFT code and BoltzTraP2 26.3.1", "known_error": "In our tests against HSE06 with spin–orbit coupling, r²SCAN's mean masses were 8% off for the electrons of 12 semiconductors and 13% off for the holes of nine, which were mostly too light."}, "notes": ["The layers lie in the ab plane.", "A carrier's mass is the harmonic mean over directions.", "The distance to the next band is the least at one k-point, among the states within 0.1 eV of the edge.", "Spin–orbit coupling on its heavy atoms can change the masses markedly.", "Coordinates of k are in the reciprocal axes of the conventional cell.", "The remaining notes are on the crystal's structure and ground state.", "The gap in r²SCAN+rVV10 is typically 20 to 30% too narrow, by our tests."], "structure": {"cell": {"a": 9.553, "b": 7.49, "c": 22.884, "beta": 113.64}, "sites": [["Sb", "4e", 0.0531, 0.0906, 0.343], ["Sb", "4e", 0.3896, 0.2129, 0.6422], ["P", "4e", 0.0752, 0.0704, 0.1439], ["P", "4e", 0.2472, 0.6491, 0.6856], ["P", "4e", 0.4229, 0.5477, 0.9513], ["Se", "4e", 0.1255, 0.1526, 0.0608], ["Se", "4e", 0.1483, 0.0537, 0.8811], ["Se", "4e", 0.1491, 0.2258, 0.7176], ["Se", "4e", 0.1578, 0.6498, 0.1077], ["Se", "4e", 0.1985, 0.5766, 0.9575], ["Se", "4e", 0.2242, 0.7487, 0.2698], ["Se", "4e", 0.4327, 0.1423, 0.3829], ["Se", "4e", 0.4739, 0.5356, 0.7025], ["Se", "4e", 0.4823, 0.1834, 0.053]], "relaxed_in": "r²SCAN+rVV10", "starting_structure": "a calculated one from the Materials Project"}, "values": {"electron_mass_mₑ": 1.0, "electron_masses_by_direction_mₑ": {"along b": 0.58, "at 9° from a": 1.0, "at 9° from the normal to the ab plane": 6.5}, "electron_mass_within_layers_mₑ": 0.74, "electron_density_of_states_mass_mₑ": 1.6, "effective_density_of_conduction_states_at_300_K_per_cm3": 5.1e+19, "conduction_bottom_at": "near k = (0.04, 0, −0.28)", "distance_to_the_next_conduction_band_eV": 0.0, "hole_mass_mₑ": 2.1, "hole_masses_by_direction_mₑ": {"along b": 1.4, "at 31° from the normal to the bc plane": 2.1, "at 12° from [10−1]": 4.0}, "hole_mass_within_layers_mₑ": 1.9, "hole_density_of_states_mass_mₑ": 2.6, "effective_density_of_valence_states_at_300_K_per_cm3": 1e+20, "valence_top_at": "zone-boundary point k = (0.5, 0, 0)", "distance_to_the_next_valence_band_eV": 0.0}, "ground_state": {"method": "r²SCAN+rVV10", "program": "dft", "energy_above_hull_meV_per_atom": 0, "magnetic_order": "none"}, "run_times": {"this_property": ["r²SCAN+rVV10 single point with band energies, 7 runs (56 atoms, 9 k-points): from 15 s (bands at 1 k-point) to 7.8 min (bands at 320 k-points) on 16 vCPUs (AMD EPYC), summing to 27 min.", "BoltzTraP2, band interpolation and Boltzmann transport (56 atoms, 20 bands, 463 irreducible k-points): 9 s on 4 vCPUs (Intel Xeon).", "Together these used 7.2 vCPU-hours."]}}